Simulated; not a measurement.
{"formula": "TiHSeBr", "space_group": "R3m", "property": "relaxed structure and formation energy", "method": {"name": "r²SCAN+rVV10", "program": "dft", "known_error": "On layered crystals in our tests, it missed measured formation enthalpies by 0.08 eV per atom and volumes by 1.9% on average. Its competing phases and elements may have used any of our builds. Put on one zero, their energies agreed within 0.13 meV per atom in nine of ten, but about one magnetic run in fifty ended in another state."}, "notes": ["A learned potential took the relaxation's first steps, and DFT finished it. No distortion of lower symmetry was looked for, except any that an order of spins or orbitals brings, so the crystal may be unstable against one.", "The hull is built from a list of measured and predicted phases of these elements, in the same method. Most of those were relaxed by a learned potential and then loosely by DFT, which in a few left the potential's cell as it was.", "In our tests the cohesive energies of 22 transition metals missed by 0.4 eV per atom on average, and a compound carries its elements' errors in proportion.", "The formation energy leaves out zero-point energy, which matters with so much hydrogen.", "Our list of phases has no other structure of this formula, so none was compared.", "The gap in r²SCAN+rVV10 is typically 20 to 30% too narrow, by our tests."], "values": {"formation_energy_eV_per_atom": -1.036, "energy_above_hull_meV_per_atom": 26, "cohesive_energy_eV_per_atom": 3.9, "band_gap_eV": 1.25, "gap_is_direct": false, "least_direct_gap_eV": 1.57, "density_g_per_cm3": 5.13, "volume_Å3_per_atom": 16.82, "magnetic_order": "none", "dimensions_of_bonding": 2, "is_polar": true, "nearest_neighbours_Å": {"Ti–H": 1.96, "Ti–Se": 2.57, "H–Br": 2.67}, "neighbours": {"Ti": "3 H at 1.96 Å, 3 Se at 2.57 Å and 3 Br at 2.68 Å", "H": "3 Ti at 1.96 Å", "Se": "3 Ti at 2.57 Å", "Br": "3 H at 2.67 Å and 3 Ti at 2.68 Å"}, "shortest_distances_of_other_pairs_Å": {"Ti–Ti": 3.39}, "lowest_mixture_of_other_formulas": [{"formula": "Ti3SeBr7", "space_group": "P3m1", "share_of_atoms": 0.393, "formation_energy_eV_per_atom": -1.449, "structure_is_from": "Alexandria"}, {"formula": "Ti5Se8", "space_group": "C2/m", "share_of_atoms": 0.348, "formation_energy_eV_per_atom": -1.369, "structure_is_by_analogy": true}, {"formula": "H2", "space_group": "I4/mmm", "share_of_atoms": 0.232, "formation_energy_eV_per_atom": -0.004, "structure_is_from": "the Materials Project"}, {"formula": "TiH2", "space_group": "I4/mmm", "share_of_atoms": 0.027, "formation_energy_eV_per_atom": -0.569, "structure_is_from": "the Materials Project"}], "energy_above_that_mixture_meV_per_atom": 26}, "structure": {"cell": {"a": 3.391, "c": 20.27}, "sites": [["Ti", "3a", 0, 0, 0], ["H", "3a", 0, 0, 0.3343], ["Se", "3a", 0, 0, 0.5843], ["Br", "3a", 0, 0, 0.7569]], "relaxed_in": "r²SCAN+rVV10", "before_relaxation": {"source": "a calculated one from the Alexandria database", "space_group": "R3m", "cell": {"a": 3.406, "c": 21.453}, "sites": [["Ti", "3a", 0, 0, 0], ["H", "3a", 0, 0, 0.3333], ["Se", "3a", 0, 0, 0.588], ["Br", "3a", 0, 0, 0.7522]]}}, "notes_on_the_results": {"notes": ["Through its 3 H, 3 Se and 3 Br, Ti shares faces with 6 Ti.", "The strongest bonds, judged by their lengths, form layers, and the shortest contact between those is Se–Br at 3.80 Å.", "The formation energy is relative to ω-Ti (lower in r²SCAN+rVV10 than its usual form), H₂ molecules, trigonal Se and solid Br₂.", "No moments survive from a start with parallel spins.", "The band gap is indirect, from a point near k = (0.05, 0.03, 1.47) to a point near k = (0.15, 0.15, 0). The least direct gap lies at a point near k = (0.07, 0.02, 1.3). Here k is in the reciprocal axes of the conventional cell."]}, "run_times": {"relaxation_and_ground_state": ["The learned potential PET-MAD, first guess at the structure, which DFT may not use (4 atoms): 10 s on 4 vCPUs (AMD EPYC).", "r²SCAN+rVV10 single point (4 atoms, 196 k-points, spin-polarised): 7 s on 4 vCPUs (Intel Xeon).", "r²SCAN+rVV10 relaxation, 2 runs (4 atoms): 12 s (722 k-points, 4 steps) and 19 s (196 k-points, 8 steps) on 4 vCPUs (Intel Xeon).", "r²SCAN+rVV10 single point with band energies, 3 runs (4 atoms, 196 k-points): from 7 s (bands at 90 k-points) to 9 s (bands at 22 k-points) on 4 vCPUs (Intel Xeon), summing to 24 s.", "Together these used 4.8 vCPU-minutes."]}}